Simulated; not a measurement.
{"formula": "K3Co(CN)6", "space_group": "P2_1/c", "property": "phonon spectrum", "method": {"name": "harmonic phonons by finite displacements in r²SCAN", "program": "Our DFT code for the forces and phonopy 4.13 for the interpolation, with our own scripts for the force constants and sums", "known_error": "In our tests of r²SCAN, 11 of 136 crystals with a measured structure had an imaginary mode, and in 7 crystals whose lowest mode was at 20i to 73i cm⁻¹, VASP's lay within 9 cm⁻¹ of it."}, "notes": ["The force constants are from frozen waves at 8 distinct wavevectors, on a superlattice that is at least 14 Å across.", "The LO–TO splitting is from Born charges and ε∞ found by perturbation theory in our DFT code with r²SCAN.", "The zone's boundary is listed only where a wave doubles the cell.", "The dispersion's lines are in the reciprocal axes of the conventional cell, and run from Γ up to the wave that doubles the primitive cell. A point with * is interpolated, which is least sure for the lowest branches, and can make a real mode imaginary. At ζ = 0 the longitudinal modes have their shift for that direction. Only the lowest and the highest modes are listed, and … stands for the rest.", "A negative frequency is an imaginary one.", "Wavevectors q are in the reciprocal axes of the conventional cell.", "The remaining notes are on the crystal's structure and ground state.", "The gap in r²SCAN is typically 20 to 30% too narrow, by our tests.", "r²SCAN puts the magnetic metals Cr, Fe and Co too low in energy beside many of their compounds, so this crystal's energy above the hull may be too high."], "caution": "Some of these results are doubtful; see the notes after them.", "structure": {"cell": {"a": 7.006, "b": 10.321, "c": 8.328, "beta": 107.45}, "sites": [["K", "2a", 0, 0, 0], ["K", "4e", 0.4988, 0.2292, 0.875], ["Co", "2c", 0, 0, 0.5], ["C", "4e", 0.1196, 0.1637, 0.5272], ["C", "4e", 0.1812, 0.5554, 0.8876], ["C", "4e", 0.1825, 0.5507, 0.2053], ["N", "4e", 0.1999, 0.2362, 0.0471], ["N", "4e", 0.2922, 0.5896, 0.8166], ["N", "4e", 0.2947, 0.5807, 0.3337]], "relaxed_in": "r²SCAN", "starting_structure": "a calculated one from the Materials Project"}, "values": {"has_imaginary_modes": null, "highest_frequency_cm-1": 2209, "optical_frequencies_at_gamma_cm-1": [42, 48, 51, 53, 55, 61, 72, 77, 77, 88, 89, 92, 94, 97, 103, 105, 107, 113, 114, 118, 118, 118, 126, 128, 129, 131, 131, 136, 141, 144, 149, 151, 158, 158, 161, 163, 166, 169, 173, 174, 176, 186, 189, 204, 210, 347, 348, 352, 352, 364, 365, 421, 422, 423, 423, 427, 427, 431, 431, 433, 433, 434, 434, 459, 460, 474, 474, 476, 476, 506, 508, 509, 509, 521, 521, 583, 584, 590, 590, 592, 593, 2170, 2171, 2172, 2172, 2174, 2175, 2182, 2183, 2185, 2186, 2208, 2209], "frequencies_at_zone_boundary_cm-1": {"q = (1/2, 0, 0)": [-5, 45, 49, 51, 51, 56, 57, 59, 61, 68, 70, 75, 79, 84, 87, 90, 98, 98, 101, 102, 105, 112, 115, 116, 118, 118, 120, 124, 130, 136, 139, 144, 147, 155, 158, 159, 162, 165, 169, 170, 171, 172, 178, 180, 186, 204, 208, 210, 347, 347, 351, 351, 364, 365, 421, 422, 423, 423, 427, 427, 431, 432, 432, 433, 435, 437, 460, 460, 473, 474, 476, 476, 506, 507, 509, 509, 521, 521, 583, 584, 590, 591, 592, 593, 2170, 2172, 2172, 2173, 2174, 2178, 2183, 2184, 2184, 2185, 2208, 2209], "q = (0, 1/2, 0)": [29, 29, 30, 30, 46, 46, 57, 57, 71, 71, 83, 83, 89, 89, 90, 90, 99, 99, 105, 105, 112, 112, 118, 118, 120, 120, 133, 133, 136, 136, 143, 143, 151, 151, 154, 154, 157, 157, 166, 166, 169, 169, 176, 176, 197, 197, 202, 202, 347, 347, 352, 352, 364, 364, 422, 422, 423, 423, 428, 428, 432, 432, 433, 433, 435, 435, 460, 460, 474, 474, 476, 476, 507, 507, 509, 509, 521, 521, 584, 584, 590, 590, 592, 592, 2172, 2172, 2173, 2173, 2176, 2176, 2184, 2184, 2184, 2184, 2208, 2208], "q = (1/2, 0, 1/2)": [30, 30, 49, 49, 55, 55, 58, 58, 65, 65, 70, 70, 86, 86, 92, 92, 99, 99, 105, 105, 107, 107, 116, 116, 123, 123, 127, 127, 132, 132, 140, 140, 150, 150, 155, 155, 157, 157, 166, 166, 173, 173, 180, 180, 191, 191, 208, 208, 348, 348, 352, 352, 365, 365, 422, 422, 423, 423, 427, 427, 432, 432, 433, 433, 434, 434, 460, 460, 474, 474, 476, 476, 507, 507, 509, 509, 521, 521, 584, 584, 591, 591, 593, 593, 2170, 2170, 2173, 2173, 2175, 2175, 2184, 2184, 2186, 2186, 2209, 2209], "q = (0, 0, 1/2)": [34, 34, 46, 46, 48, 48, 68, 68, 72, 72, 77, 77, 88, 88, 90, 90, 95, 95, 98, 98, 110, 110, 117, 117, 126, 126, 130, 130, 134, 134, 144, 144, 147, 147, 148, 148, 154, 154, 168, 168, 172, 172, 185, 185, 192, 192, 207, 207, 347, 347, 351, 351, 365, 365, 422, 422, 423, 423, 427, 427, 432, 432, 433, 433, 435, 435, 460, 460, 474, 474, 476, 476, 507, 507, 509, 509, 521, 521, 583, 583, 590, 590, 593, 593, 2170, 2170, 2173, 2173, 2176, 2176, 2184, 2184, 2185, 2185, 2208, 2208], "q = (1/2, 1/2, 0)": [39, 39, 50, 50, 54, 54, 56, 56, 60, 60, 66, 66, 83, 83, 94, 94, 100, 100, 106, 106, 110, 110, 112, 112, 117, 117, 124, 124, 133, 133, 141, 141, 154, 154, 158, 158, 166, 166, 168, 168, 171, 171, 175, 175, 197, 197, 204, 204, 347, 347, 350, 350, 364, 364, 421, 421, 423, 423, 428, 428, 432, 432, 433, 433, 436, 436, 460, 460, 474, 474, 476, 476, 507, 507, 508, 508, 521, 521, 584, 584, 591, 591, 592, 592, 2172, 2172, 2173, 2173, 2175, 2175, 2184, 2184, 2185, 2185, 2209, 2209], "q = (1/2, 1/2, 1/2)": [40, 40, 49, 49, 51, 51, 60, 60, 69, 69, 70, 70, 84, 84, 90, 90, 94, 94, 100, 100, 115, 115, 115, 115, 124, 124, 126, 126, 135, 135, 144, 144, 146, 146, 152, 152, 161, 161, 163, 163, 177, 177, 178, 178, 198, 198, 199, 199, 348, 348, 351, 351, 365, 365, 422, 422, 422, 422, 428, 428, 432, 432, 433, 433, 434, 434, 460, 460, 474, 474, 476, 476, 507, 507, 509, 509, 521, 521, 584, 584, 591, 591, 593, 593, 2171, 2171, 2173, 2173, 2176, 2176, 2183, 2183, 2186, 2186, 2209, 2209], "q = (0, 1/2, 1/2)": [43, 43, 48, 48, 54, 54, 58, 58, 73, 73, 81, 81, 83, 83, 91, 91, 100, 100, 105, 105, 108, 108, 116, 116, 124, 124, 128, 128, 133, 133, 142, 142, 145, 145, 151, 151, 161, 161, 163, 163, 169, 169, 186, 186, 196, 196, 204, 204, 347, 347, 351, 351, 365, 365, 422, 422, 423, 423, 428, 428, 432, 432, 433, 433, 435, 435, 460, 460, 474, 474, 476, 476, 507, 507, 509, 509, 521, 521, 583, 583, 590, 590, 593, 593, 2170, 2170, 2173, 2173, 2177, 2177, 2183, 2183, 2185, 2185, 2209, 2209]}, "dispersion_cm-1": {"(ζ, 0, 0)": {"ζ = 0": [0, 0, 0, 42, 48, 51, 53, 55, 63, 72, 77, 77, 88, 89, 92, 96, 97, "…", 2183, 2185, 2186, 2208, 2209], "ζ = 1/4*": [12, 29, 41, 41, 51, 53, 55, 58, 61, 68, 74, 80, 84, 84, 87, 93, 98, "…", 2184, 2185, 2185, 2208, 2209], "ζ = 1/2": [-5, 45, 49, 51, 51, 56, 57, 59, 61, 68, 70, 75, 79, 84, 87, "…", 2184, 2184, 2185, 2209, 2209]}, "(0, ζ, 0)": {"ζ = 0": [0, 0, 0, 46, 48, 51, 55, 59, 61, 77, 77, 78, 88, 89, 92, 94, 98, "…", 2183, 2185, 2186, 2208, 2209], "ζ = 1/4*": [11, 15, 30, 41, 43, 50, 53, 61, 71, 75, 77, 79, 83, 92, 93, "…", 2184, 2185, 2185, 2208, 2209], "ζ = 1/2": [29, 29, 30, 30, 46, 46, 57, 57, 71, 71, 83, 83, 89, 89, 90, 90, 99, 99, 105, 105, 112, 112, 118, 118, 120, 120, 133, 133, 136, 136, "…", 2173, 2173, 2176, 2176, 2184, 2184, 2184, 2184, 2208, 2208]}, "(0, 0, ζ)": {"ζ = 0": [0, 0, 0, 42, 48, 51, 53, 55, 61, 72, 77, 77, 88, 89, 93, 95, 97, "…", 2183, 2185, 2186, 2208, 2209], "ζ = 1/4*": [18, 24, 43, 44, 50, 51, 56, 61, 67, 71, 78, 78, 83, 84, 90, 95, "…", 2184, 2185, 2185, 2208, 2209], "ζ = 1/2": [34, 34, 46, 46, 48, 48, 68, 68, 72, 72, 77, 77, 88, 88, 90, 90, 95, 95, 98, 98, 110, 110, 117, 117, 126, 126, 130, 130, 134, 134, "…", 2173, 2173, 2176, 2176, 2184, 2184, 2185, 2185, 2209, 2209]}}, "density_of_states": {"bin_width_cm-1": 200, "percent_of_modes": [48, 8, 31, 0, 0, 0, 0, 0, 0, 0, 10, 2], "percent_imaginary": "<0.1"}, "mean_frequency_cm-1": null, "zero_point_energy_meV_per_atom": null, "vibrational_entropy_J_per_K_mol_atoms": null, "isochoric_heat_capacity_J_per_K_mol_atoms": null}, "ground_state": {"method": "r²SCAN", "program": "our DFT code", "energy_above_hull_meV_per_atom": 49, "magnetic_order": "none"}, "notes_on_the_results": {"notes": ["It isn't settled whether any mode is imaginary. The lowest calculated mode is 5i cm⁻¹ at q = (1/2, 0, 0). That mode's stiffness is within the calculation's noise of zero. It has 45% of its kinetic energy on K, 26% on N, 17% on C and 12% on Co, and moves the atoms mostly along b.", "The optical frequencies at Γ are without the shift of the longitudinal modes, which takes none above the highest.", "The sums over the modes don't count as values, since they need every mode to be real, which is in doubt. With every imaginary mode taken as a real one of the same size, the sums over the zone give a mean frequency of 506 cm⁻¹, a zero-point energy of 94.1 meV per atom, and at 298 K an entropy of 24.7 and a heat capacity of 18.4 J/(K·mol of atoms). The lowest gap in the spectrum runs from 220 to 347 cm⁻¹."]}, "run_times": {"this_property": ["Our DFT code, r²SCAN single point, 227 runs: from 12 s (32 atoms, 32 k-points) to 55 s (64 atoms, 16 k-points) on 16 vCPUs, summing to 95 min.", "Our DFT code, r²SCAN DFPT permittivity and Born charges with their ground state (32 atoms, 20 k-points, further k-points of its own for the field's response): 24 s on 16 vCPUs (AMD EPYC).", "phonopy, phonon spectrum and thermal properties from given force constants (32 atoms): 21 s on 4 vCPUs (Intel Xeon).", "phonopy, phonon density of states from given force constants (32 atoms): 3 s on 4 vCPUs (Intel Xeon).", "phonopy, phonon dispersion from given force constants (32 atoms): 2 s on 4 vCPUs (Intel Xeon).", "Together these used 26 vCPU-hours."]}}